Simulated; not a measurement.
{"material": "amorphous Sn₅₇In₃₅Zn₈ oxide", "nominal_atomic_percent": {"In": 12.75, "O": 63.57, "Sn": 20.77, "Zn": 2.91}, "how_its_cells_were_made": "The learned potential PET-MAD-S 1.6 cooled 6 melts of about 99 atoms (starting temperature 3400 to 3900 K) at 76 to 86 K/ps, with its pressure corrected to DFT's, to 45% of their starting temperature, and then to 300 K in a few ps. VASP, in r²SCAN+rVV10 without spin, then relaxed each glass's atoms and volume at 0 K. Springs kept the hot anions from pairing. So fast a quench leaves more disorder than a real glass has, and the composition may really crystallise or unmix.", "cell": "Number 6 of 6. One cell's values scatter about the glass's.", "atoms_in_the_cell": {"In": 14, "O": 65, "Sn": 21, "Zn": 2}, "structure": {"method": "A learned potential's quench, last relaxed in r²SCAN+rVV10 by our DFT code.", "cubic_cell_side_angstrom": 10.987, "positions_angstrom": {"In": [[6.67, 4.22, 7.86], [1.14, 8.92, 8.29], [1.95, 4.68, 3.47], [5.46, 9.95, 9.52], [4.65, 7.17, 2.63], [9.58, 6.07, 9.02], [4.4, 6.65, 5.88], [3.82, 6.83, 8.97], [3.79, 3.43, 7.14], [8.53, 9.29, 8.2], [4.42, 4.55, 0.51], [10.17, 3.0, 5.03], [1.73, 3.48, 9.37], [10.48, 2.92, 0.84]], "O": [[4.49, 8.77, 4.7], [2.08, 4.45, 7.62], [7.55, 10.89, 1.76], [0.49, 10.12, 6.74], [4.78, 5.32, 7.7], [8.91, 10.21, 6.35], [8.3, 1.99, 4.97], [5.53, 7.96, 9.85], [2.67, 5.09, 10.39], [6.53, 0.54, 10.16], [5.37, 0.79, 5.89], [8.5, 4.21, 8.83], [1.94, 7.11, 7.86], [9.2, 0.23, 9.03], [8.7, 2.17, 10.75], [1.79, 0.11, 1.82], [7.35, 5.75, 2.86], [0.87, 8.36, 1.19], [8.1, 6.25, 10.53], [10.28, 8.44, 9.16], [8.06, 9.09, 10.49], [3.53, 3.28, 3.21], [0.81, 4.24, 5.11], [2.84, 10.56, 5.72], [2.03, 1.95, 10.82], [1.18, 3.05, 2.07], [2.88, 2.22, 5.74], [5.36, 3.52, 5.66], [3.87, 0.63, 3.2], [6.32, 2.71, 3.3], [6.53, 10.07, 7.51], [1.51, 10.18, 9.87], [6.3, 8.44, 2.04], [10.43, 2.11, 6.91], [8.6, 7.93, 4.59], [10.29, 5.34, 7.18], [8.37, 7.27, 7.63], [2.79, 7.7, 10.59], [0.94, 9.59, 3.86], [7.01, 10.69, 4.28], [5.44, 6.22, 0.94], [2.56, 6.17, 5.09], [0.37, 5.82, 2.37], [0.4, 1.22, 4.48], [3.37, 8.78, 2.23], [10.74, 3.36, 9.77], [10.83, 7.42, 5.8], [8.96, 7.78, 1.8], [3.84, 10.4, 8.26], [3.93, 10.72, 10.94], [7.28, 5.26, 6.07], [7.49, 2.12, 7.63], [3.03, 5.79, 1.99], [9.48, 10.18, 3.63], [10.12, 10.43, 0.83], [9.06, 4.3, 1.31], [5.12, 5.88, 4.16], [4.54, 2.54, 0.85], [9.29, 4.94, 4.41], [6.05, 4.03, 10.03], [1.62, 1.53, 8.16], [4.06, 2.35, 8.91], [10.8, 6.44, 10.71], [4.54, 8.06, 7.31], [9.67, 1.72, 2.48]], "Sn": [[4.51, 2.05, 4.49], [9.34, 2.29, 8.63], [2.45, 9.47, 0.55], [9.33, 5.82, 2.53], [10.1, 8.45, 0.21], [1.14, 5.79, 6.45], [10.37, 9.28, 5.23], [1.3, 1.0, 6.29], [2.86, 0.71, 9.45], [10.97, 0.13, 2.7], [7.8, 9.15, 3.14], [6.64, 4.55, 4.27], [4.65, 9.9, 6.47], [7.77, 1.29, 3.17], [6.84, 7.5, 0.3], [2.86, 1.92, 1.74], [7.4, 0.6, 6.25], [8.37, 0.19, 10.9], [1.56, 6.41, 0.72], [2.96, 9.89, 3.83], [8.98, 6.39, 5.92]], "Zn": [[7.81, 4.26, 10.82], [5.59, 2.15, 10.19]]}}, "density": {"method": "The volume that VASP's r²SCAN+rVV10 gave after the learned potential's quench.", "known_error": "It was 4% from the measured density (root mean square) in 45 oxide glasses and dense films.", "g_per_cm3": 6.6}, "thermal_conductivity": {"method": "Calculated by the harmonic theory of Allen and Feldman, in r²SCAN+rVV10 without spin, by our plane-wave PAW DFT code. That relaxed the cell's atoms again at its volume, to 0.003 eV/Å, and found its force constants by perturbation theory, at 500 eV and Γ. They were interpolated to 4×4×4 wavevectors, with the long-ranged forces of the Born charges. A mode's diffusivity sums its couplings to the others by the heat flux, and we gave that sum's delta function a Gaussian's standard deviation of 1 meV, which is four spacings of the lower half of the modes. The modes have Bose–Einstein statistics, and the structure is frozen at every temperature. Anharmonicity, the long free paths of sound waves, any electrons' heat and a film's interfaces are left out.", "known_error": "It usually reads low, and it failed its check on films. For about 55 bulk oxide glasses at room temperature, it gave a median 0.8 of the measured value, and 0.65 to 1.1 for eight in ten. About a quarter of those were measured as diffusivities, which we multiplied by our own heat capacities. For 19 oxide and nitride films the median was 0.8 too, but that range was 0.5 to 1.6, and it predicted the changes between one laboratory's films no better than assuming none. In–Zn and In–Ga–Zn oxides read 0.45 to 0.75, and no oxide of Hf or Zr could be checked. Other temperatures are nearly unchecked, and the cold values can be much lower still, as Si₃N₄'s was at 100 K.", "at_300_k_w_per_m_k": 0.806, "along_x_y_and_z_at_300_k_w_per_m_k": [0.788, 0.776, 0.855], "by_temperature_w_per_m_k": {"100 K": 0.455, "150 K": 0.596, "200 K": 0.692, "250 K": 0.759, "300 K": 0.806, "400 K": 0.864, "500 K": 0.895, "600 K": 0.914}}, "dielectric_response": {"method": "Perturbation theory in r²SCAN+rVV10 by our DFT code, on a shifted 2×2×2 mesh, with the ions' part from the harmonic modes at Γ. One soft mode can dominate that part in a cell.", "known_error": "These weren't themselves checked against measurements. In 356 oxide cells both constants were a median 2% above those of a method in VASP, whose static constant erred by about 25% against measured oxides. That one was 1.6 to 1.8 times too high for five of nine films with much La or Zr, and only 0.4 to 0.6 of the four highest measured constants, those of Nb₂O₅, SrTa₂O₆, LaLuO₃ and a bismuth borate.", "electronic_dielectric_constant": 4.39, "static_dielectric_constant": 18.6, "mean_born_charges_e": {"In": 3.32, "O": -2.1, "Sn": 4.08, "Zn": 2.17}}, "run_times": ["r²SCAN+rVV10 relaxation, perturbation theory with a field and Allen–Feldman sums in our DFT code (102 atoms): 734 s on 16 vCPUs (AMD EPYC)."]}